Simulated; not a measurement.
{"formula": "Rb2PtCl6", "space_group": "Fm-3m", "property": "point defect", "of": {"defect": "Pt on Rb's site"}, "method": {"name": "r²SCAN+rVV10 supercell at one k-point, searched from several starting structures in PBEsol, corrected for its size, and set against HSE06's band edges", "program": "VASP 6.6.1, with our DFT code for the band edges and the permittivity, and pydefect 0.10.1 for the correction"}, "notes": ["Charges from +3 to −3 were calculated, in a supercell of 54 atoms whose images lie 12.0 Å apart. There, at one mean-value k-point, away from Γ, VASP relaxed 30 defect structures with PBEsol, and then, with r²SCAN+rVV10, the best at each charge that the defect held. A relaxation stops, often at its first step in the second functional, once it is predicted to gain under 4 meV more in the first or 8 meV in the second, and that gain is counted. One that runs out of steps may have up to 50 meV left. The size correction (after Kumagai and Oba) uses a static permittivity of 5.4.", "The remaining notes are on the crystal's structure and ground state.", "In our tests on compounds of Rh, Ir, Pd, Pt or Au with oxygen or a halogen, the gap in r²SCAN+rVV10 was typically 30 to 50% narrower than HSE06's, which may itself be too wide.", "With spin–orbit coupling a gap in r²SCAN+rVV10 is usually too narrow, so it needn't be nearer the real one than the gap without."], "caution": "Some of these results are doubtful; see the notes after them.", "structure": {"cell": {"a": 9.824}, "sites": [["Rb", "8c", 0.25, 0.25, 0.25], ["Pt", "4a", 0, 0, 0], ["Cl", "24e", 0.2374, 0, 0]], "relaxed_in": "r²SCAN+rVV10", "starting_structure": "a measured one from the Crystallography Open Database"}, "values": {"stable_charges": null, "transition_levels": null, "formation_energy_with_fermi_level_at_valence_band_top_eV": null, "formation_energy_with_fermi_level_in_mid_gap_eV": null}, "ground_state": {"method": "r²SCAN+rVV10", "program": "our DFT code", "energy_above_hull_meV_per_atom": 0, "magnetic_order": "none"}, "notes_on_the_results": {"notes": ["The band edges are HSE06's, by our DFT code, 3.2 eV apart. Aligned by the mean electrostatic potential, HSE06's valence-band top lies 0.74 eV below r²SCAN+rVV10's, and its conduction-band bottom 0.41 eV above r²SCAN+rVV10's, whose gap is 2.01 eV with the supercell's settings. These values leave out spin–orbit coupling, which narrows the ground state's gap by 0.14 eV. Unless it is said below, a deep level stays put while those edges move, so its depth changes by that edge's shift.", "The defect's levels aren't settled, since at a charge of −1 a run didn't finish or didn't settle.", "The study goes on without counting those runs of the defect, so none of the numbers below is settled. As the Fermi level rises through the gap, the defect's charge goes from +1 to 0. (+1/0) lies 1.66 eV above the valence-band top and 1.50 eV below the conduction-band bottom: its electron traps itself on a single Pt (one with 6 Cl neighbours). That comes from the closed shell's own orbital, counted from the band edge, which avoids the self-interaction that spreads such a carrier. This level moves with that edge, so HSE06's shift is no part of its depth.", "At a charge of +1, it has 4 Cl at 2.31 Å, where Rb had 12 Cl at 3.48 Å (of which 8 Cl are now 4.12 to 5.20 Å away), and lies 2.1 Å off the site. At a charge of 0 the defect has the trapped electron. 50% of its orbital is on one Pt, with 36% in all on three Cl nearby. The Pt's 6 bonds to Cl, of 2.29 to 2.38 Å, change by between −0.01 and +0.19 Å.", "Formation energy, not settled: 2.21 eV with the Fermi level in mid-gap (0.64 eV at the valence-band top and 2.29 eV at the conduction-band bottom), under the conditions of growth that favour the defect most, with chemical potentials, counted from the elements at 0 K, of 0.00 eV for Pt and −3.40 eV for Rb, in equilibrium with Cl₂ gas at 1000 K and 1 bar and elemental Pt. Under the conditions that favour it least, it costs 0.11 eV more.", "At a charge of 0 the defect can capture a hole from the valence-band top, which frees 1.66 eV. Its luminescence isn't settled, since its levels aren't, so these numbers are only for information. The atoms then move, by 3.8 amu^½ Å in mass-weighted distance, and give 0.59 eV to phonons, so the emission peaks at 1.07 eV. Of that relaxation, 0.16 eV is the correction for the cell's size, mostly for the ions' polarisation beyond it. The motion and its forces are only those within the cell. By the forces that set off that motion, the phonons' mean energy is 29 meV, and so the Huang–Rhys factor is 20. That makes the band 0.31 eV wide at half its height in the cold, and 0.43 eV at 300 K. The two states' parabolas cross 0.49 eV up, which is the classical barrier to capture without light. Any error in HSE06's gap passes into these energies.", "At a charge of −1 at least one starting structure didn't settle, or rearranged the whole cell, and is left out. Where Pt has a partly filled d or f shell, its levels are less sure, since r²SCAN misplaces such a shell.", "Each charge's spin was chosen at a k-point that splits degenerate levels, and in PBEsol unless another came close there, so a higher one may be the true one. At a charge of +1 it has moved so far that it is really an interstitial beside a vacancy. Only the nearest neighbours are listed, so longer bonds may be left out."], "on_the_method": {"known_error": "This sort of defect wasn't checked systematically, but donors' levels deeper than 0.1 eV were 0.4 eV from measured ones on average, and anion vacancies' 0.6 eV; formation energies were 0.5 eV off for Schottky and Frenkel pairs, nearly all in halides, and a like calculation of neutral oxygen vacancies was 0.8 eV off."}}, "run_times": {"this_property": ["Our DFT code, r²SCAN single point, 2 runs (9 atoms): 5 s (4×4×4 k-mesh) and 9 s (6×6×6 k-mesh) on 4 vCPUs (AMD EPYC).", "Our DFT code, r²SCAN single point with band energies, 2 runs (9 atoms, 4×4×4 k-mesh): 6 s (bands at 3 k-points) and 9 s (bands at 20 k-points) on 4 vCPUs (AMD EPYC).", "Our DFT code, HSE06 single point (9 atoms, 4×4×4 k-mesh): 18 s on 16 vCPUs (AMD EPYC).", "Our DFT code, r²SCAN single point with band energies (9 atoms, 5×5×5 k-mesh, bands at 4 k-points): 9 s on 4 vCPUs (AMD EPYC).", "Our DFT code, r²SCAN DFPT Γ-point phonons, permittivity and Born charges with their ground state (9 atoms, 4×4×4 k-mesh, further k-points of its own for the field's response): 18 s on 16 vCPUs (AMD EPYC).", "pydefect, finite-size charge corrections, 35 runs: 1 to 3 s each on 4 vCPUs, summing to 77 s.", "Its runs, timed or not, include those on the perfect crystal, and any on an element, but not those behind its hull of competing phases."]}}